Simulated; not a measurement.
{"formula": "HfCo2Si2", "space_group": "I4/mmm", "property": "optical response and colour of a metal", "method": {"name": "r²SCAN", "program": "dft", "known_error": "In our tests on 21 metals, its reflectance near 633 nm missed the measured one by 4 percentage points in the median, but by 19 to 28 in copper, TiN and AuAl₂, and in an earlier test by 38 in VN."}, "notes": ["The spectrum is that of independent particles, without local fields or spin–orbit coupling. The free electrons' damping isn't calculated, but taken as 0.1 eV. The transitions between bands are smeared by 0.1 eV, and their lifetimes, which would smooth peaks and dips, are left out.", "A reflectance is a flat surface's at normal incidence, and the colour is that of its mirror reflection in daylight. They and ε are means over polarisations. The film is free-standing and has that mean ε, and the sunlight is AM1.5G. The sphere is far smaller than the wavelength, and a value for a range is a mean over photon energy.", "The lowest plasmon is taken as the first energy at which ε₁ rises through zero with an ε₂ under 2, or under 5 if that zero is sharp. The strongest peak of energy loss can lie far higher. Over 8 eV ε₁ often grazes zero, so the plasmon can be many eV wide, and another zero could have counted. Its energy hasn't been tested against measurement."], "structure": {"cell": {"a": 3.7, "c": 9.545}, "sites": [["Hf", "2a", 0, 0, 0], ["Co", "4d", 0, 0.5, 0.25], ["Si", "4e", 0, 0, 0.3782]], "relaxed_in": "r²SCAN", "starting_structure": "a calculated one from the Materials Project"}, "values": {"unscreened_plasma_energy_of_free_electrons_eV": 4.52, "least_unscreened_plasma_energy_over_polarisations_eV": 3.77, "polarisation_of_plasmon_and_onset": "along c", "lowest_plasmon_eV": 20.2, "interband_onset_eV": null, "reflectance_percent": {"450 nm": 42, "550 nm": 45, "633 nm": 49, "650 nm": 50}, "permittivity_at_633_nm": {"ε1": 0.84, "ε2": 18}, "interband_ε2": {"0.5 eV": 43, "0.75 eV": 35, "1 eV": 28, "1.25 eV": 21, "1.5 eV": 18, "2 eV": 17, "3 eV": 11, "5 eV": 8.4}, "colour_CIELAB": {"L*": 73, "a*": 1, "b*": 4, "C*": 4}, "sunlight_absorbed_by_an_opaque_piece_percent": 45, "daylight_through_a_10_nm_film_percent": 30, "width_of_hyperbolic_range_eV": 0.0, "absorption_of_a_small_sphere_in_water_um2_per_um3": {"400 to 700 nm": 17, "700 to 1350 nm": 6.3}, "mean_interband_ε2_from_800_to_2500_nm": 28}, "ground_state": {"method": "r²SCAN", "program": "dft", "energy_above_hull_meV_per_atom": 0, "magnetic_order": "none"}, "notes_on_the_results": {"notes": ["The free electrons' plasma energy is 4.52 eV (3.8 across c and 5.7 along c). The plasmon is given for light polarised along c, where the crystal conducts best. That polarisation's ε₁ first rises through zero at 1.97 eV, but with an ε₂ of 6.9 that is too damped to count as a plasmon. The lowest zero that is sharp, or has little loss, is the plasmon at 20.20 eV.", "Up to 8 eV, the mean ε₂ of the transitions between bands has a local peak of 12 at 6.1 eV. For light polarised along c, the ε₂ of the transitions between bands is already over 1 at 0.3 eV, the lowest energy that is looked at, so no onset is given. A clear window, in which it stays under 1 just above the plasmon, is looked for only where the plasmon lies under 5 eV.", "At 633 nm, by axis, ε is 1.3 + 23i across c and −0.15 + 6.8i along c. Depending on the polarisation, it reflects 55% across c and 36% along c, a contrast of 19 points.", "The absorption of a small sphere of it in water has no strong, clear peak between 0.5 and 5 eV, but rises to 44 μm² per μm³ by 5 eV. The sphere's plasmon needs ε₁ near −3.5 and a small ε₂.", "From 0.80 eV to 1.96 eV, ε₁ is negative for one polarisation and positive for another, and that is the widest of several such stretches. But to count as hyperbolic it has to be larger in size than ε₂ in both, and no such range is 0.05 eV wide. Within that stretch it comes nearest at 1.72 eV, where ε is 6.5 + 21i across c and −5.6 + 6.8i along c."]}, "run_times": {"this_property": ["r²SCAN single point with independent-particle optics (5 atoms, 864 k-points, 37 empty bands): 2.0 min on 4 vCPUs (Intel Xeon)."]}}